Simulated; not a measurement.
{"formula": "K3USn2Te6", "space_group": "C2/m", "property": "band gap", "method": {"name": "HSE06, without phonons or spin–orbit coupling", "program": "dft", "known_error": "In our tests HSE06 left no gap in two magnets that are measured to have one of about 1 eV or more."}, "notes": ["The calculation keeps the crystal's symmetry, so it could miss a gap that needs orbitals or charges to order, or atoms to pair.", "The remaining notes are on the crystal's structure and ground state.", "A partly filled 5f shell has several states in r²SCAN, and a calculation can end in one that is up to 0.1 eV per atom above the lowest, with another gap and another ranking of the magnetic orders.", "The ground state's moments on uranium are the spins alone, without the orbital moments that spin–orbit coupling brings. The real moments on uranium, and their order, may be quite different, or they may vanish.", "r²SCAN+rVV10 can choose the wrong magnetic order, or give one to a crystal that really has none."], "caution": "Some of these results are doubtful; see the notes after them.", "values": {"band_gap_eV": 0.0}, "structure": {"cell": {"a": 7.924, "b": 13.717, "c": 8.363, "beta": 108.39}, "sites": [["K", "2a", 0, 0, 0], ["K", "4g", 0, 0.3266, 0], ["U", "2d", 0, 0.5, 0.5], ["Sn", "4h", 0, 0.1653, 0.5], ["Te", "4i", 0.2523, 0, 0.7101], ["Te", "8j", 0.2282, 0.3405, 0.7077]], "relaxed_in": "r²SCAN+rVV10", "starting_structure": "a calculated one from the Alexandria database"}, "ground_state": {"method": "r²SCAN+rVV10", "program": "dft", "energy_above_hull_meV_per_atom": 9, "band_gap_eV": 0.38, "band_gap_with_spin_orbit_eV": 0.43, "magnetic_order": "antiferromagnetic"}, "notes_on_the_results": {"notes": ["HSE06's gap comes out well under the semilocal one, so its electrons may have settled in another state.", "The valence and conduction bands overlap, by at least 0.56 eV.", "HSE06's state is the lower of two that were found with the d or f orbitals filled differently, by 2 meV per atom.", "The remaining notes are on the crystal's structure and ground state.", "The ground state's band edges weren't searched for again with spin–orbit coupling, so its gap with that may be too wide."]}, "run_times": {"this_property": ["HSE06 single point with band energies, 2 runs (24 atoms, 8 k-points, bands at 4 k-points, spin-polarised): 16 to 27 min each on 32 vCPUs (AMD EPYC).", "PBEsol+U single point, 2 runs (24 atoms, 4 k-points, spin-polarised): 63 s to 6.9 min each on 4 vCPUs (Intel Xeon).", "PBEsol+U search for the lowest filling of the orbitals (24 atoms, 4 k-points, spin-polarised, light settings): 18 min on 4 vCPUs (Intel Xeon).", "Together these used 25 vCPU-hours."]}}